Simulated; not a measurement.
{"material": "Au(111) on TeO₂(100) (paratellurite structure)", "family": "metal films on oxides and halides", "design": {"metal": "Au(111)", "substrate": "TeO2(100)"}, "interface": "Au(111) on TeO₂(100) (paratellurite structure)", "metal_structure": "fcc", "model": "A clean film on a clean face, at 0 K. It is strained to a common cell with at least six of its atoms to a layer, and never to a smaller one or a multiple of that, even where the two lattices match, so it usually meets the face at many different sites. The work of adhesion is the work to part them, or twice the metal's surface energy if that is less. The contact angle follows from it by the Young–Dupré equation.", "method": "r²SCAN+rVV10 with PAW at 450 eV, in the DFT code. The learned potential PET-MAD searched for the face's reconstruction and the film's placing, and DFT relaxed the lowest that it found, with the ceramic's lower half held and the film's outer layers rigid. There is no dipole correction. Each material's crystal and surface energy, and an insulator's band edges, were calculated once beforehand, and aren't among this design's timed runs.", "check_against_measurements": {"summary": "The work of adhesion was compared with published wetting, mostly read at second hand (Harding 1970, Ogino 1973, Li 1992, Gladkikh 2015, and others). Nearly all is of liquid drops, whose works were divided by 0.78, the median ratio of the liquids' measured tensions to the calculated surface energies. On 46 pairs, changes were 0.73 J/m² off, against 0.84 for predicting none, but changes of substrate alone were no better than predicting none, and Fe, Co and Ni on silica came out about 1 J/m² too low. So the least change is supported only for a change of metal. A single contact angle, fitted to all pairs, does better, at 0.60. Pairs that reacted in the laboratory were left out, though some are allowed here, such as Ti on MgO. The angle was not scored, and the height and the barrier are unchecked. Three pairs that were found later, on Y₂O₃ and BaTiO₃, were missed by 0.4 to 0.6 J/m², and leave those figures nearly as they are. Only 16 of the listed crystals were compared, so the rest are unchecked, as are films of Sb, Bi and compounds.", "properties": {"work of adhesion": {"bar": "missed, with an error in a change of 0.73 J/m² where at most 0.45 was allowed, and 73% of signs right where 80% were needed", "least_change_taken_as_resolved": "0.8 J/m²"}}, "failed": {"a work of adhesion's change between two substrates": "an error in a change of 0.68 J/m², against a bar of 0.45 and 0.60 for predicting no change"}}, "work_of_adhesion_J_per_m2": 0.36, "work_to_part_J_per_m2": 0.36, "work_to_part_before_sides_relax_J_per_m2": 0.38, "work_to_part_by_PET_MAD_J_per_m2": 0.1, "given_back_as_sides_relax_J_per_m2": {"film": 0.0, "ceramic": 0.01}, "contact_angle_degrees": 135, "metal_surface_energy_J_per_m2": 1.22, "ceramic_surface_energy_mean_of_both_faces_J_per_m2": 0.66, "first_layer_above_highest_ceramic_atom_angstrom": 2.88, "first_layer_to_nearest_ceramic_atom": {"Au–Te": {"least_angstrom": 3.05, "mean_angstrom": 3.86, "film_atoms": 15, "film_atoms_near_the_least": 4, "near_means_within_angstrom": 0.35}, "Au–O": {"least_angstrom": 3.06, "mean_angstrom": 3.73, "film_atoms": 15, "film_atoms_near_the_least": 3, "near_means_within_angstrom": 0.35}}, "in_the_top_angstrom_of_a_cell_of_the_bare_face": "1 Te and 3 O", "area_angstrom2": 109.6, "film_principal_strains": [0.036, -0.0313], "angle_as_laid_between_film_shortest_in_plane_bond_and_face_shortest_repeat_degrees": 0.0, "k_mesh": [3, 2, 1], "electron_barrier_with_HSE06_edges_eV": 2.42, "ceramic_HSE06_gap_on_its_mesh_eV": 4.25, "barrier_range_over_the_middle_atoms_eV": 0.4, "barrier_definition": "The bulk's HSE06 conduction edge, lined up on the electrostatic potential at the slab's middle atoms, less the slab's r²SCAN+rVV10 Fermi level. The range is the span of those atoms' line-ups. That span is between single sites of a thin, relaxed slab, and isn't the mean's error. In 173 test designs the innermost atoms alone moved the mean by at most about 0.25 eV.", "bulk_HSE06_and_r2SCAN_edges_seconds_on_16_CPUs": 32, "crystals": ["TeO₂ is indexed in P41212, with a = 4.788 Å, c = 7.630 Å, as DFT relaxed it. It started from the Crystallography Open Database's entry 1530871, which PET-MAD relaxed first."], "structure_relaxed_by_PET_MAD": {"cell_angstrom": [[4.788, 7.63, 0.0], [-9.575, 7.63, 0.0], [0.0, 0.0, 30.196]], "elements": ["Te", "Te", "Te", "O", "O", "O", "O", "O", "O", "O", "O", "O", "O", "O", "O", "Te", "Te", "Te", "Te", "Te", "Te", "O", "O", "O", "O", "O", "O", "O", "O", "O", "O", "O", "O", "Te", "Te", "Te", "Te", "Te", "Te", "O", "O", "O", "O", "O", "O", "O", "O", "O", "O", "O", "O", "Te", "Te", "Te", "Te", "Te", "Te", "O", "O", "O", "O", "O", "O", "O", "O", "O", "O", "O", "O", "Te", "Te", "Te", "Au", "Au", "Au", "Au", "Au", "Au", "Au", "Au", "Au", "Au", "Au", "Au", "Au", "Au", "Au", "Au", "Au", "Au", "Au", "Au", "Au", "Au", "Au", "Au", "Au", "Au", "Au", "Au", "Au", "Au", "Au", "Au", "Au", "Au", "Au", "Au", "Au", "Au", "Au", "Au", "Au", "Au", "Au", "Au", "Au", "Au", "Au", "Au", "Au", "Au", "Au", "Au", "Au", "Au", "Au", "Au", "Au", "Au", "Au", "Au"], "positions_angstrom": [[-2.52, 13.245, 5.5], [2.268, 5.615, 5.5], [-2.52, 5.615, 5.5], [-3.99, 12.123, 5.656], [0.797, 4.493, 5.656], [-3.99, 4.493, 5.656], [-0.762, 9.897, 6.436], [-5.55, 9.897, 6.436], [-0.762, 2.267, 6.436], [-7.94, 7.189, 6.24], [1.636, 7.189, 6.24], [-3.152, 7.189, 6.24], [-6.291, 5.097, 7.035], [-6.291, 12.727, 7.035], [-1.504, 5.097, 7.035], [-0.168, 11.277, 7.432], [-4.956, 11.277, 7.432], [-0.168, 3.647, 7.432], [-4.69, 7.7, 7.74], [-9.478, 7.7, 7.74], [0.097, 7.7, 7.74], [-3.539, 9.084, 8.291], [-8.326, 9.084, 8.291], [1.249, 9.084, 8.291], [-1.657, 10.963, 8.88], [-6.445, 10.963, 8.88], [-1.657, 3.333, 8.88], [-4.062, 13.876, 8.774], [0.726, 6.246, 8.774], [-4.062, 6.246, 8.774], [-1.153, 8.119, 9.389], [-5.94, 8.119, 9.389], [3.635, 8.119, 9.389], [-2.279, 9.538, 9.929], [-7.066, 9.538, 9.929], [-2.279, 1.908, 9.929], [-2.558, 13.335, 10.157], [2.214, 5.715, 10.176], [-2.563, 5.71, 10.167], [-3.737, 11.947, 10.69], [1.046, 4.316, 10.704], [-3.735, 4.316, 10.696], [-0.772, 10.045, 11.338], [-5.566, 10.055, 11.34], [-0.791, 2.425, 11.349], [-7.962, 7.151, 11.194], [1.586, 7.148, 11.225], [-3.183, 7.152, 11.207], [-6.127, 5.25, 11.838], [-6.116, 12.895, 11.838], [-1.337, 5.263, 11.851], [-0.156, 11.516, 12.394], [-4.935, 11.527, 12.389], [-0.158, 3.893, 12.4], [-4.645, 7.472, 12.706], [-4.645, 15.099, 12.682], [0.137, 7.464, 12.745], [-3.258, 8.856, 13.095], [-8.047, 8.874, 13.044], [1.522, 8.851, 13.14], [-1.653, 10.999, 13.896], [-6.458, 11.037, 13.886], [-1.66, 3.388, 13.916], [-4.085, 13.653, 13.64], [0.689, 6.006, 13.688], [-4.104, 6.024, 13.669], [-0.809, 8.277, 14.557], [-5.586, 8.327, 14.494], [-0.742, 0.682, 14.482], [-2.293, 9.429, 14.69], [-7.089, 9.446, 14.635], [2.541, 9.42, 14.698], [-1.394, 15.409, 17.508], [-2.638, 18.033, 17.473], [4.074, 10.381, 17.474], [2.767, 12.897, 17.456], [1.462, 15.408, 17.476], [0.234, 17.999, 17.509], [-1.059, 20.521, 17.45], [5.637, 12.908, 17.434], [4.348, 15.428, 17.457], [3.13, 18.042, 17.465], [-2.984, 12.91, 17.457], [-4.29, 15.421, 17.467], [7.207, 15.394, 17.483], [1.175, 10.389, 17.487], [-0.102, 12.902, 17.434], [-1.539, 13.764, 19.922], [-2.819, 16.317, 19.9], [3.886, 8.681, 19.909], [2.617, 11.225, 19.922], [1.337, 13.762, 19.921], [0.064, 16.311, 19.923], [-1.216, 18.857, 19.93], [5.488, 11.23, 19.919], [4.208, 13.769, 19.905], [2.934, 16.314, 19.896], [1.665, 18.857, 19.925], [-4.413, 13.764, 19.917], [7.078, 13.762, 19.924], [5.802, 16.314, 19.902], [-0.255, 11.233, 19.937], [-1.671, 12.088, 22.329], [-2.948, 14.631, 22.329], [3.755, 7.001, 22.329], [2.478, 9.545, 22.329], [1.201, 12.088, 22.329], [-0.075, 14.631, 22.329], [-1.352, 17.175, 22.329], [5.351, 9.545, 22.329], [4.074, 12.088, 22.329], [2.797, 14.631, 22.329], [1.52, 17.175, 22.329], [0.244, 19.718, 22.329], [6.946, 12.088, 22.329], [5.67, 14.631, 22.329], [4.393, 17.175, 22.329], [-1.458, 15.479, 24.696], [-2.735, 18.022, 24.696], [3.968, 10.392, 24.696], [2.691, 12.936, 24.696], [1.414, 15.479, 24.696], [0.137, 18.022, 24.696], [-1.139, 20.566, 24.696], [5.563, 12.936, 24.696], [4.287, 15.479, 24.696], [3.01, 18.022, 24.696], [-3.054, 12.936, 24.696], [-4.331, 15.479, 24.696], [7.159, 15.479, 24.696], [1.095, 10.392, 24.696], [-0.182, 12.936, 24.696]]}, "structure_relaxed_by_DFT": {"cell_angstrom": [[4.788, 7.63, 0.0], [-9.575, 7.63, 0.0], [0.0, 0.0, 30.196]], "elements": ["Te", "Te", "Te", "O", "O", "O", "O", "O", "O", "O", "O", "O", "O", "O", "O", "Te", "Te", "Te", "Te", "Te", "Te", "O", "O", "O", "O", "O", "O", "O", "O", "O", "O", "O", "O", "Te", "Te", "Te", "Te", "Te", "Te", "O", "O", "O", "O", "O", "O", "O", "O", "O", "O", "O", "O", "Te", "Te", "Te", "Te", "Te", "Te", "O", "O", "O", "O", "O", "O", "O", "O", "O", "O", "O", "O", "Te", "Te", "Te", "Au", "Au", "Au", "Au", "Au", "Au", "Au", "Au", "Au", "Au", "Au", "Au", "Au", "Au", "Au", "Au", "Au", "Au", "Au", "Au", "Au", "Au", "Au", "Au", "Au", "Au", "Au", "Au", "Au", "Au", "Au", "Au", "Au", "Au", "Au", "Au", "Au", "Au", "Au", "Au", "Au", "Au", "Au", "Au", "Au", "Au", "Au", "Au", "Au", "Au", "Au", "Au", "Au", "Au", "Au", "Au", "Au", "Au", "Au", "Au"], "positions_angstrom": [[-2.52, 13.245, 5.5], [2.268, 5.615, 5.5], [-2.52, 5.615, 5.5], [-3.99, 12.123, 5.656], [0.797, 4.493, 5.656], [-3.99, 4.493, 5.656], [-0.762, 9.897, 6.436], [-5.55, 9.897, 6.436], [-0.762, 2.267, 6.436], [-7.94, 7.189, 6.24], [1.636, 7.189, 6.24], [-3.152, 7.189, 6.24], [-6.291, 5.097, 7.035], [-6.291, 12.727, 7.035], [-1.504, 5.097, 7.035], [-0.168, 11.277, 7.432], [-4.956, 11.277, 7.432], [-0.168, 3.647, 7.432], [-4.69, 7.7, 7.74], [-9.478, 7.7, 7.74], [0.097, 7.7, 7.74], [-3.539, 9.084, 8.291], [-8.326, 9.084, 8.291], [1.249, 9.084, 8.291], [-1.657, 10.963, 8.88], [-6.445, 10.963, 8.88], [-1.657, 3.333, 8.88], [-4.062, 13.876, 8.774], [0.726, 6.246, 8.774], [-4.062, 6.246, 8.774], [-1.153, 8.119, 9.389], [-5.94, 8.119, 9.389], [3.635, 8.119, 9.389], [-2.279, 9.538, 9.929], [-7.066, 9.538, 9.929], [-2.279, 1.908, 9.929], [-2.543, 13.337, 10.111], [2.239, 5.707, 10.118], [-2.554, 5.708, 10.122], [-3.676, 11.929, 10.671], [1.104, 4.3, 10.681], [-3.682, 4.294, 10.672], [-0.75, 10.053, 11.32], [-5.534, 10.056, 11.318], [-0.757, 2.429, 11.325], [-7.949, 7.123, 11.18], [1.616, 7.12, 11.193], [-3.185, 7.114, 11.199], [-6.054, 5.274, 11.778], [-6.05, 12.908, 11.77], [-1.275, 5.276, 11.787], [-0.132, 11.52, 12.345], [-4.914, 11.525, 12.341], [-0.134, 3.895, 12.349], [-4.624, 7.467, 12.676], [-4.618, 15.099, 12.644], [0.17, 7.465, 12.667], [-3.269, 8.892, 13.027], [-8.053, 8.907, 12.985], [1.523, 8.894, 13.02], [-1.662, 11.042, 13.811], [-6.456, 11.066, 13.801], [-1.666, 3.417, 13.831], [-4.038, 13.742, 13.68], [0.745, 6.102, 13.695], [-4.055, 6.113, 13.718], [-0.799, 8.361, 14.468], [-5.616, 8.389, 14.477], [-0.778, 0.743, 14.433], [-2.293, 9.475, 14.586], [-7.109, 9.5, 14.555], [2.503, 9.464, 14.578], [-1.301, 15.353, 17.468], [-2.542, 17.947, 17.49], [4.158, 10.312, 17.483], [2.864, 12.839, 17.433], [1.557, 15.348, 17.495], [0.323, 17.938, 17.501], [-0.966, 20.463, 17.434], [5.731, 12.845, 17.423], [4.432, 15.368, 17.433], [3.206, 17.953, 17.486], [-2.887, 12.848, 17.432], [-4.195, 15.36, 17.472], [7.306, 15.348, 17.5], [1.271, 10.311, 17.498], [-0.008, 12.834, 17.421], [-1.507, 13.734, 19.848], [-2.786, 16.28, 19.849], [3.919, 8.652, 19.859], [2.659, 11.199, 19.861], [1.364, 13.723, 19.857], [0.089, 16.277, 19.856], [-1.175, 18.83, 19.868], [5.53, 11.207, 19.858], [4.238, 13.742, 19.841], [2.964, 16.283, 19.853], [1.703, 18.833, 19.864], [-4.382, 13.732, 19.854], [7.108, 13.725, 19.859], [5.828, 16.276, 19.851], [-0.215, 11.206, 19.868], [-1.738, 12.112, 22.203], [-3.015, 14.655, 22.203], [3.688, 7.025, 22.203], [2.411, 9.568, 22.203], [1.134, 12.112, 22.203], [-0.143, 14.655, 22.203], [-1.419, 17.198, 22.203], [5.283, 9.568, 22.203], [4.007, 12.112, 22.203], [2.73, 14.655, 22.203], [1.453, 17.198, 22.203], [0.177, 19.742, 22.203], [6.879, 12.112, 22.203], [5.602, 14.655, 22.203], [4.326, 17.198, 22.203], [-1.526, 15.503, 24.57], [-2.802, 18.046, 24.57], [3.9, 10.416, 24.57], [2.624, 12.959, 24.57], [1.347, 15.503, 24.57], [0.07, 18.046, 24.57], [-1.206, 20.589, 24.57], [5.496, 12.959, 24.57], [4.22, 15.503, 24.57], [2.943, 18.046, 24.57], [-3.122, 12.959, 24.57], [-4.398, 15.503, 24.57], [7.092, 15.503, 24.57], [1.028, 10.416, 24.57], [-0.249, 12.959, 24.57]]}, "run_times": ["search of a film's placings with PET-MAD (132 atoms): 80 s on 16 vCPUs (Intel Xeon).", "r²SCAN+rVV10 relaxation of a slab, 5 runs (60 to 132 atoms): 93 to 528 s each on 16 vCPUs (AMD EPYC, Intel Xeon).", "r²SCAN+rVV10 levels of a slab (132 atoms): 323 s on 16 vCPUs (Intel Xeon)."]}